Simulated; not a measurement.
{"material": "amorphous SiO₂/largely crystalline HfO₂ with an oxide layer of 75% Ta and 25% Ce", "family": "dipole layers between amorphous silica and largely crystalline hafnia", "design": {"dopant": "Ce", "codopant": "Ta", "share": 75}, "added_cations_1e14_per_cm2": {"Ce": 1.81, "Ta": 5.44}, "method": "Learned potentials made this structure. NEP89 quenched the two films, and PET-MAD relaxed them, and then, with every mass set to 25 u, melted the middle of the stack at 5000 K, held it at 3200 K for 4.5 ps, cooled it to 1400 K in 9 ps and then to 100 K, and relaxed it. r²SCAN at 500 eV (PAW, Γ point, dipole correction) then relaxed it for up to 12 steps, towards 0.12 eV/Å. Atoms tagged 0 stayed where the potentials put them, and those tagged 2 moved as one body. The undoped stacks' and crystalline oxides' values were calculated beforehand in the DFT code, with the same PAW files. A threshold shift is the vacuum step of a blank, which is the same stack with a layer of HfO₂, less this stack's.", "check_against_measurements": "This method missed its check: for six elements, differences between mean shifts were 0.32 V off, where 0.25 was allowed and predicting no change gives 0.44. That supports a large change's direction, and not its size. The other quantities are unchecked. No measured shift was compared for Ce.", "limits": "There is no silicon channel, gate metal or fixed charge, and the layer was put at the interface by hand. The potentials have no explicit long-range electrostatics. PET-MAD's energies favour large dipoles more than r²SCAN's do, so it probably exaggerates differences between layers. The slab's free faces can set its gap. The melt's height is fixed by an assumed volume for each oxide, which the added thickness mostly repeats.", "note": "This is one small glass. Its step scatters from glass to glass by 0.6 to 1.2 V, depending on the layer, so only the mean of many is a prediction. A state's shares are as the DFT code divides it among the atoms, and another division would give other shares.", "zero_of_the_shifts": "The blank only adds HfO₂ to HfO₂, which should shift nothing, yet its vacuum step lies 0.26 ± 0.05 V from that of the stack with no layer, for an unknown cause. So the zero of these shifts is unsure by about that much, and those from the blank were mostly more negative than the measured ones.", "threshold_shift_of_all_cells_V": {"mean": -0.377, "standard_error": 0.063, "cells": 125, "mean_from_the_stack_with_no_layer": -0.113}, "r2SCAN": {"vacuum_step_hafnia_less_silica_eV": -1.289, "slab_gap_eV": 1.92, "highest_filled_state_shares": {"O": 0.93, "Si": 0.03, "Hf": 0.01, "Ta": 0.03, "Ce": 0.01}, "lowest_empty_state_shares": {"O": 0.03, "Si": 0.0, "Hf": 0.0, "Ta": 0.0, "Ce": 0.96}, "threshold_shift_V": 0.023, "largest_force_left_eV_per_angstrom": 0.081, "dopants": {"Ce": {"effective_coordination_number": 5.04, "oxygen_bond_angstrom": 2.225, "share_of_its_oxygens_on_Si": 0.27, "share_of_its_oxygens_on_Hf": 0.09}, "Ta": {"effective_coordination_number": 4.77, "oxygen_bond_angstrom": 1.917, "share_of_its_oxygens_on_Si": 0.12, "share_of_its_oxygens_on_Hf": 0.48}}, "Si_O_Si_bridges": 45, "oxygens_on_one_Si": 6, "O_O_bonds": 0}, "structure_from_the_learned_potentials": {"cell_angstrom": [10.5, 10.5, 30.0], "elements": "O O Si O O O O O O Si Si O Si Si Si O O O Si O O O Si O O O Si Si O O Si O O O Si O Si O O Si O O O O O Si O Si O Si Si O O Si Si Si O O O O O Si O O O O Si Si O O O O Hf O O Hf Hf O O Hf O O O Hf O O O O O O O O O Hf O O O Hf Hf O O Hf O Hf O O Hf O Hf O Hf O O O Hf O Hf Hf O O O O O Hf Hf O Hf Hf Hf Hf O O O O O O Hf O O O O Hf O O Ta O O Ta O O O O O O O O O O O Ta O O Ta O Ce Ce Ta O O Ta O", "tags": "011110111000001011111011111000010110111000100010011000110110111011010101211221211111222112112222112221111222212121111222221121121111112211222222111111111111111111111111111", "positions_angstrom": [[4.499, 5.243, 8.265], [2.213, 2.926, 12.55], [6.591, 3.778, 11.549], [4.891, 8.43, 14.32], [2.736, 8.554, 12.04], [5.368, 9.921, 8.095], [6.972, 4.743, 12.782], [0.417, 9.073, 10.922], [2.014, 2.915, 9.906], [0.792, 3.009, 8.916], [7.914, 2.068, 6.642], [8.447, 5.785, 8.775], [2.76, 0.124, 5.901], [0.438, 2.083, 6.131], [7.89, 6.904, 9.792], [2.792, 8.955, 5.488], [2.957, 6.456, 15.885], [6.297, 6.933, 9.466], [0.276, 9.448, 14.9], [8.208, 6.445, 11.301], [8.653, 8.328, 9.583], [0.823, 3.657, 5.746], [3.975, 8.269, 11.049], [6.136, 0.861, 10.15], [9.069, 0.402, 10.064], [7.782, 3.029, 10.737], [8.478, 10.396, 13.173], [3.788, 9.513, 8.289], [1.086, 4.467, 8.197], [6.609, 2.054, 5.636], [2.963, 7.455, 6.319], [3.955, 6.737, 10.47], [4.731, 3.863, 6.011], [5.855, 2.521, 12.282], [5.072, 5.862, 9.674], [4.02, 1.155, 5.483], [2.445, 2.072, 11.192], [8.706, 7.834, 16.843], [8.678, 9.237, 12.056], [8.201, 5.135, 7.318], [9.337, 1.757, 5.888], [6.716, 5.608, 6.749], [8.824, 1.339, 12.404], [8.079, 3.522, 7.346], [2.84, 0.066, 7.52], [6.01, 0.874, 8.511], [5.637, 4.593, 10.526], [5.057, 2.26, 6.169], [9.622, 5.495, 6.548], [8.937, 1.868, 10.793], [5.184, 1.256, 11.436], [3.342, 8.028, 7.796], [1.396, 0.926, 5.441], [5.08, 5.308, 6.736], [1.525, 9.64, 12.002], [7.912, 6.095, 12.856], [7.493, 1.018, 7.832], [1.122, 9.849, 13.55], [7.241, 9.567, 19.129], [1.676, 6.366, 6.335], [10.149, 5.224, 16.46], [6.093, 8.616, 13.248], [10.067, 2.733, 9.985], [4.261, 6.503, 5.938], [3.699, 9.395, 9.901], [9.16, 5.608, 13.707], [0.707, 5.04, 6.685], [9.357, 9.386, 10.596], [0.707, 1.94, 7.713], [3.952, 1.908, 10.687], [5.08, 1.998, 7.782], [4.687, 0.389, 12.675], [9.012, 4.617, 23.02], [5.473, 10.028, 20.864], [5.915, 8.484, 16.9], [3.761, 2.031, 24.126], [7.261, 2.031, 24.128], [4.023, 3.916, 14.731], [5.51, 5.98, 24.5], [1.991, 9.011, 17.946], [0.302, 2.5, 14.782], [5.49, 4.851, 20.849], [5.39, 7.375, 20.517], [0.273, 6.312, 20.423], [0.257, 8.754, 22.744], [9.013, 3.175, 24.55], [3.76, 8.753, 22.741], [1.78, 0.624, 11.396], [6.909, 10.036, 13.571], [3.764, 6.032, 22.542], [2.113, 4.828, 20.803], [0.267, 4.912, 18.978], [7.255, 8.752, 22.742], [9.005, 9.866, 23.027], [7.258, 6.033, 22.542], [9.006, 0.732, 24.5], [3.492, 2.446, 19.371], [2.033, 3.782, 18.924], [5.508, 9.87, 23.03], [7.265, 3.503, 22.734], [2.01, 3.173, 24.543], [0.142, 0.728, 20.43], [5.588, 2.048, 20.767], [5.458, 3.413, 19.274], [0.647, 2.348, 19.29], [0.261, 6.034, 22.54], [5.513, 4.62, 23.019], [5.509, 0.735, 24.506], [0.257, 7.276, 24.13], [9.0, 10.083, 20.915], [3.759, 7.278, 24.13], [9.127, 7.339, 19.863], [9.004, 8.421, 24.554], [1.083, 7.3, 17.528], [9.231, 3.547, 19.128], [1.942, 7.412, 20.261], [7.249, 5.985, 20.397], [0.259, 2.03, 24.124], [2.008, 5.978, 24.496], [3.763, 3.502, 22.732], [2.009, 0.731, 24.497], [0.256, 0.783, 22.541], [3.876, 4.951, 18.745], [7.226, 0.741, 20.414], [7.255, 7.277, 24.131], [9.036, 4.932, 20.92], [9.044, 8.952, 18.458], [2.008, 9.865, 23.025], [5.357, 8.74, 19.036], [3.657, 6.327, 20.27], [8.833, 2.879, 17.288], [2.315, 3.909, 16.896], [2.004, 0.074, 20.949], [0.256, 7.788, 14.807], [3.766, 0.783, 22.543], [2.008, 8.42, 24.553], [3.855, 0.812, 20.463], [7.614, 5.163, 16.105], [7.256, 0.783, 22.544], [0.261, 3.503, 22.73], [5.506, 8.424, 24.559], [2.012, 4.617, 23.019], [9.009, 5.98, 24.498], [5.511, 3.177, 24.545], [1.993, 3.129, 14.416], [5.278, 3.428, 17.157], [0.736, 9.785, 16.393], [0.929, 6.362, 15.814], [8.65, 0.088, 17.252], [7.097, 7.342, 13.558], [0.334, 9.78, 18.998], [5.318, 6.14, 16.182], [6.738, 1.762, 18.635], [5.437, 8.452, 11.77], [9.324, 10.138, 14.514], [3.795, 7.599, 18.282], [8.877, 2.022, 20.368], [6.816, 6.788, 18.571], [7.44, 2.254, 15.099], [7.151, 6.792, 16.763], [3.17, 9.325, 16.344], [5.813, 0.653, 16.289], [4.069, 4.636, 16.431], [7.329, 4.346, 19.172], [5.104, 1.59, 14.594], [9.099, 3.895, 15.101], [4.28, 7.921, 16.028], [3.745, 10.039, 18.917], [1.392, 4.964, 14.51], [7.487, 1.432, 16.87], [3.032, 1.606, 14.971]]}, "structure_after_r2SCAN": {"cell_angstrom": [10.5, 10.5, 30.0], "elements": "O O Si O O O O O O Si Si O Si Si Si O O O Si O O O Si O O O Si Si O O Si O O O Si O Si O O Si O O O O O Si O Si O Si Si O O Si Si Si O O O O O Si O O O O Si Si O O O O Hf O O Hf Hf O O Hf O O O Hf O O O O O O O O O Hf O O O Hf Hf O O Hf O Hf O O Hf O Hf O Hf O O O Hf O Hf Hf O O O O O Hf Hf O Hf Hf Hf Hf O O O O O O Hf O O O O Hf O O Ta O O Ta O O O O O O O O O O O Ta O O Ta O Ce Ce Ta O O Ta O", "tags": "011110111000001011111011111000010110111000100010011000110110111011010101211221211111222112112222112221111222212121111222221121121111112211222222111111111111111111111111111", "positions_angstrom": [[4.499, 5.243, 8.265], [2.297, 2.818, 12.533], [6.622, 3.826, 11.506], [4.819, 8.498, 14.134], [2.701, 8.567, 12.006], [5.368, 9.921, 8.095], [7.104, 4.751, 12.749], [0.394, 9.088, 10.828], [2.01, 2.975, 9.909], [0.792, 3.009, 8.916], [7.914, 2.068, 6.642], [8.447, 5.785, 8.775], [2.76, 0.124, 5.901], [0.438, 2.083, 6.131], [7.855, 6.968, 9.697], [2.792, 8.955, 5.488], [2.921, 6.497, 15.607], [6.266, 6.991, 9.35], [0.249, 9.563, 14.715], [8.102, 6.576, 11.232], [8.641, 8.373, 9.461], [0.823, 3.657, 5.746], [3.948, 8.285, 11.018], [6.177, 0.85, 10.146], [9.079, 0.445, 9.966], [7.752, 3.068, 10.623], [8.426, 10.449, 13.044], [3.788, 9.513, 8.289], [1.086, 4.467, 8.197], [6.609, 2.054, 5.636], [2.963, 7.455, 6.319], [3.933, 6.759, 10.441], [4.731, 3.863, 6.011], [5.866, 2.573, 12.224], [5.068, 5.912, 9.645], [4.02, 1.155, 5.483], [2.501, 2.067, 11.117], [8.711, 8.0, 16.598], [8.627, 9.291, 11.93], [8.201, 5.135, 7.318], [9.337, 1.757, 5.888], [6.716, 5.608, 6.749], [8.774, 1.393, 12.3], [8.079, 3.522, 7.346], [2.84, 0.066, 7.52], [6.01, 0.874, 8.511], [5.665, 4.698, 10.548], [5.057, 2.26, 6.169], [9.622, 5.495, 6.548], [8.906, 1.901, 10.699], [5.196, 1.312, 11.376], [3.342, 8.028, 7.796], [1.396, 0.926, 5.441], [5.08, 5.308, 6.736], [1.517, 9.683, 11.875], [7.927, 6.197, 12.78], [7.493, 1.018, 7.832], [1.084, 10.037, 13.387], [7.184, 9.736, 18.836], [1.676, 6.366, 6.335], [10.145, 5.31, 16.195], [6.069, 8.672, 13.14], [10.06, 2.775, 9.965], [4.261, 6.503, 5.938], [3.673, 9.418, 9.888], [9.247, 5.792, 13.551], [0.707, 5.04, 6.685], [9.344, 9.424, 10.484], [0.707, 1.94, 7.713], [4.003, 1.962, 10.566], [5.08, 1.998, 7.782], [4.626, 0.462, 12.595], [8.959, 4.799, 22.717], [5.426, 10.188, 20.564], [5.866, 8.614, 16.609], [3.707, 2.212, 23.823], [7.207, 2.213, 23.825], [4.05, 3.976, 14.494], [5.456, 6.162, 24.198], [1.937, 9.093, 17.718], [0.242, 2.552, 14.643], [5.412, 5.023, 20.541], [5.358, 7.529, 20.21], [0.25, 6.453, 20.122], [0.203, 8.936, 22.441], [8.96, 3.357, 24.247], [3.707, 8.935, 22.438], [1.833, 0.612, 11.184], [6.864, 10.091, 13.453], [3.711, 6.213, 22.239], [2.07, 4.995, 20.491], [0.224, 5.051, 18.688], [7.201, 8.934, 22.44], [8.952, 10.048, 22.724], [7.205, 6.215, 22.239], [8.953, 0.913, 24.197], [3.435, 2.596, 19.088], [1.975, 3.908, 18.601], [5.455, 10.051, 22.727], [7.212, 3.685, 22.431], [1.956, 3.354, 24.241], [0.098, 0.878, 20.133], [5.528, 2.206, 20.496], [5.413, 3.552, 19.007], [0.596, 2.493, 18.997], [0.208, 6.216, 22.238], [5.46, 4.801, 22.716], [5.456, 0.916, 24.204], [0.204, 7.458, 23.827], [8.946, 10.229, 20.603], [3.706, 7.459, 23.827], [9.09, 7.479, 19.611], [8.951, 8.603, 24.252], [1.082, 7.376, 17.215], [9.179, 3.704, 18.89], [1.91, 7.569, 19.901], [7.205, 6.161, 20.085], [0.206, 2.212, 23.821], [1.955, 6.159, 24.194], [3.71, 3.683, 22.429], [1.955, 0.913, 24.194], [0.203, 0.964, 22.238], [3.814, 5.075, 18.41], [7.179, 0.902, 20.134], [7.202, 7.459, 23.828], [8.998, 5.087, 20.623], [9.002, 9.102, 18.235], [1.955, 10.046, 22.722], [5.332, 8.9, 18.738], [3.633, 6.46, 19.949], [8.778, 3.051, 17.043], [2.282, 3.967, 16.563], [1.956, 0.24, 20.661], [0.266, 7.919, 14.542], [3.713, 0.964, 22.24], [1.955, 8.602, 24.25], [3.797, 0.956, 20.162], [7.597, 5.342, 15.826], [7.203, 0.965, 22.241], [0.208, 3.684, 22.427], [5.452, 8.606, 24.256], [1.959, 4.798, 22.716], [8.956, 6.161, 24.196], [5.458, 3.359, 24.242], [1.944, 3.173, 14.365], [5.264, 3.498, 16.891], [0.698, 9.886, 16.208], [0.898, 6.446, 15.508], [8.711, 0.268, 17.064], [7.07, 7.4, 13.539], [0.306, 9.878, 18.771], [5.291, 6.241, 15.972], [6.736, 1.953, 18.408], [5.445, 8.484, 11.661], [9.271, 10.2, 14.379], [3.789, 7.7, 17.992], [8.842, 2.178, 20.122], [6.827, 6.966, 18.262], [7.416, 2.32, 14.889], [7.144, 6.994, 16.437], [3.114, 9.43, 16.106], [5.826, 0.734, 16.18], [4.082, 4.741, 16.168], [7.274, 4.518, 18.899], [5.025, 1.656, 14.503], [9.042, 3.992, 14.862], [4.183, 7.994, 15.833], [3.689, 10.15, 18.646], [1.384, 5.013, 14.229], [7.497, 1.558, 16.663], [3.014, 1.705, 15.029]]}, "run_times": ["melt and quench of 2 cells with the learned potential PET-MAD, 64 runs (171 atoms): 2,213 to 5,624 s each on 4 vCPUs (AMD EPYC, Intel Xeon).", "r²SCAN relaxation, 128 runs (171 atoms): 453 to 12,162 s each on 16 vCPUs (AMD EPYC, Intel Xeon).", "HSE06 single point, 4 runs (171 atoms): 829 to 1,451 s each on 16 vCPUs (Intel Xeon)."]}